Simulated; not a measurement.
{"formula": "BaZn2(PO4)2", "space_group": "P2_1/c", "property": "point defect", "of": {"defect": "Li on Zn's site", "site": ["Zn", "4e", 0.4271, 0.0745, 0.7102]}, "method": {"name": "HSE06 supercell at one k-point, with the atoms held where r²SCAN left them after a search in PBEsol, and corrected for its size", "program": "VASP 6.6.1, with our DFT code for the band gap and the permittivities, and pydefect 0.10.1 for the correction", "known_error": "Only two deep acceptors' levels were checked, which were 0.06 and 0.13 eV deeper than measured; it binds localised holes less deeply than our study in r²SCAN, by up to 2 eV in the widest gaps."}, "notes": ["Only the nearest neighbours are listed, so longer bonds may be left out.", "The remaining notes are on the crystal's structure and ground state.", "The gap in r²SCAN is typically 20 to 30% too narrow, by our tests."], "caution": "Some of these results are doubtful; see the notes after them.", "structure": {"cell": {"a": 8.594, "b": 9.773, "c": 9.141, "beta": 91.41}, "sites": [["Ba", "4e", 0.2466, 0.0843, 0.1041], ["Zn", "4e", 0.085, 0.6814, 0.0586], ["Zn", "4e", 0.4271, 0.0745, 0.7102], ["P", "4e", 0.0578, 0.0888, 0.742], ["P", "4e", 0.4528, 0.7029, 0.0734], ["O", "4e", 0.0058, 0.0513, 0.3076], ["O", "4e", 0.045, 0.6328, 0.6294], ["O", "4e", 0.0521, 0.1921, 0.6159], ["O", "4e", 0.226, 0.0799, 0.8042], ["O", "4e", 0.297, 0.6528, 0.0096], ["O", "4e", 0.4216, 0.1933, 0.5443], ["O", "4e", 0.4446, 0.6462, 0.6237], ["O", "4e", 0.4947, 0.1111, 0.2962]], "relaxed_in": "r²SCAN", "starting_structure": "a measured one from the Crystallography Open Database"}, "values": {"host_band_gap_eV": 6.11, "stable_charges": [0, -1], "further_charges_may_be_stable": true, "transition_levels": [{"charges": "0/-1", "above_valence_band_eV": 1.03, "below_conduction_band_eV": 5.09}]}, "ground_state": {"method": "r²SCAN", "program": "our DFT code", "energy_above_hull_meV_per_atom": 0, "magnetic_order": "none"}, "notes_on_the_results": {"notes": ["Charges from +1 to −1 were calculated, in a supercell of 104 atoms whose images lie 12.4 Å apart. There, at one mean-value k-point, away from Γ, VASP relaxed ten defect structures with PBEsol, and then, with r²SCAN, the best at each charge that the defect held. A relaxation stops, often at its first step in the second functional, once it is predicted to gain under 4 meV more in the first or 8 meV in the second, and that gain is counted. One that runs out of steps may have up to 50 meV left. The size correction (after Kumagai and Oba) uses a static permittivity of 6.7 to 7.2 by axis. Of two sites it is on the one that is lowest at a charge of −1, by 0.10 eV in PBEsol. Its other charges were started only there, and on another site its levels may differ.", "VASP then ran HSE06 on two of the defect's structures and on the perfect cell, with the atoms held. Those are the states that were stable in r²SCAN or might become so, and the hybrid hasn't tested any other charge. The valence-band top is the perfect cell's highest level, moved by r²SCAN's step from its k-point to the true top, and the gap of 6.1 eV is HSE06's by our DFT code.", "As the Fermi level rises through the gap, the defect's charge goes from 0 to −1. (0/−1) lies 1.03 eV above the valence-band top and 5.09 eV below the conduction-band bottom. No positive state was found to be stable in the gap (but no starting structure put a second hole into the first one's distortion).", "Counting from the valence-band top, the study from r²SCAN's energies, in the same gap, has (0/−1) at 1.98 eV. That study's energy at a charge of 0 isn't plain r²SCAN's, whose self-interaction tends to spread a carrier. The trapped hole's energy is taken from its orbital, as calculated in the same structure without that carrier.", "At a charge of −1, it has 4 O at 1.91 to 1.98 Å, where Zn had 4 O at 1.91 to 1.98 Å. At a charge of 0, with one unpaired electron and 64% of the atoms' spin on one O, it has 4 O at 1.86 to 2.04 Å, where Zn had 4 O at 1.91 to 1.98 Å.", "With self-interaction taken out, the study in r²SCAN traps a hole 1.98 eV from the valence-band top, at a charge of 0. Methods can differ by half an eV or more on such a carrier, even on one structure.", "HSE06 often makes so wide a gap too narrow, by a few tenths of an eV or, in the widest, by over 2 eV, so levels may lie further from one edge or both than is given, and one just inside the true gap may be missed."]}, "run_times": {"this_property": ["Our DFT code, r²SCAN single point (52 atoms, 16 k-points): 14 s on 16 vCPUs (AMD EPYC).", "Our DFT code, HSE06 single point (52 atoms, 8 k-points): 2.9 min on 32 vCPUs (AMD EPYC).", "Our DFT code, r²SCAN single point with band energies (52 atoms, 36 k-points, bands at 4 k-points): 22 s on 16 vCPUs (AMD EPYC).", "Our DFT code, r²SCAN DFPT Γ-point phonons, permittivity and Born charges with their ground state (52 atoms, 16 k-points, further k-points of its own for the field's response): 4.6 min on 16 vCPUs (AMD EPYC).", "pydefect, finite-size charge corrections, 18 runs: 2 to 4 s each on 4 vCPUs (AMD EPYC), summing to 52 s.", "Its runs, timed or not, include those on the perfect crystal, and the semilocal search for the defect's structures."]}}